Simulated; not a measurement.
{"formula": "Cd2SeS", "space_group": "P3m1", "property": "point defect", "of": {"defect": "F on S's site"}, "method": {"name": "HSE06 supercell at one k-point, with the atoms held where r²SCAN+rVV10 left them after a search in PBEsol, and corrected for its size", "program": "VASP 6.6.1, with our DFT code for the band gap and the permittivities, and pydefect 0.10.1 for the correction", "known_error": "Twenty donors' levels were 0.13 eV from measured ones on average, but the eight deeper than 0.1 eV were 0.3 off and the worst 1.2."}, "notes": ["Charges from +1 to −1 were calculated, in a supercell of 48 atoms whose images lie 10.9 Å apart. There, at one mean-value k-point, away from Γ, VASP relaxed 13 defect structures with PBEsol, and then, with r²SCAN+rVV10, the best at each charge that the defect held. A relaxation stops, often at its first step in the second functional, once it is predicted to gain under 4 meV more in the first or 8 meV in the second, and that gain is counted. One that runs out of steps may have up to 50 meV left. The size correction (after Kumagai and Oba) uses a static permittivity of 9.1 to 9.6 by axis.", "Only the nearest neighbours are listed, so longer bonds may be left out.", "A shallow level's depth isn't the hybrid's own, since the model takes its mass and permittivity from the study in r²SCAN.", "The remaining notes are on the crystal's structure and ground state.", "The gap in r²SCAN+rVV10 is typically 20 to 30% too narrow, by our tests."], "structure": {"cell": {"a": 4.227, "c": 6.896}, "sites": [["Cd", "1a", 0, 0, 0], ["Cd", "1b", "1/3", "2/3", 0.4787], ["Se", "1a", 0, 0, 0.6162], ["S", "1b", "1/3", "2/3", 0.111]], "relaxed_in": "r²SCAN+rVV10", "starting_structure": "a calculated one from the Materials Project"}, "values": {"host_band_gap_eV": 1.73, "stable_charges": [1, 0], "transition_levels": [{"charges": "+1/0", "above_valence_band_eV": 1.71, "below_conduction_band_eV": 0.02, "kind": "shallow donor"}]}, "ground_state": {"method": "r²SCAN+rVV10", "program": "our DFT code", "energy_above_hull_meV_per_atom": 7, "magnetic_order": "none"}, "notes_on_the_results": {"notes": ["VASP then ran HSE06 on three of the defect's structures and on the perfect cell, with the atoms held. Those are the states that were stable in r²SCAN or might become so, and the hybrid hasn't tested any other charge. The valence-band top is the perfect cell's highest level, moved by r²SCAN's step from its k-point to the true top, and the gap of 1.7 eV is HSE06's by our DFT code.", "As the Fermi level rises through the gap, the defect's charge goes from +1 to 0. (+1/0) is shallow: no deeper state of its electron was found, and a hydrogen-like model with a calculated band mass of 0.14 free-electron masses binds it by roughly 0.022 eV. No negative state was found to be stable in the gap (though the crossing (+1/−1) lies only 0.13 eV inside the conduction band).", "Counting from the valence-band top, the study from r²SCAN+rVV10's energies, in the same gap, has (+1/−1) at 1.63 eV.", "At a charge of +1, it has 3 Cd at 2.33 to 2.39 Å, where S had 4 Cd at 2.55 Å (of which 1 Cd is now 3.82 Å away), and lies 0.6 Å off the site."]}, "run_times": {"this_property": ["Our DFT code, r²SCAN single point, 2 runs (4 atoms): 7 s (144 k-points) and 11 s (450 k-points) on 4 vCPUs (AMD EPYC).", "Our DFT code, r²SCAN single point with band energies, 3 runs (4 atoms): from 7 s (144 k-points, bands at 3 k-points) to 11 s (240 k-points, bands at 4 k-points) on 4 vCPUs (AMD EPYC), summing to 28 s.", "Our DFT code, HSE06 single point (4 atoms, 196 k-points): 14 s on 16 vCPUs (AMD EPYC).", "Our DFT code, r²SCAN DFPT Γ-point phonons, permittivity and Born charges with their ground state (4 atoms, 243 k-points, further k-points of its own for the field's response): 39 s on 16 vCPUs (AMD EPYC).", "pydefect, finite-size charge corrections, 13 runs: 2 to 3 s each on 4 vCPUs, summing to 36 s.", "Its runs, timed or not, include those on the perfect crystal, and the semilocal search for the defect's structures."]}}